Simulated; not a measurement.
{"formula": "NbMoS3", "space_group": "P2_1/m", "property": "Bader charges", "method": {"name": "r²SCAN, with Bader's analysis of the density", "program": "our DFT code", "known_error": "In our tests on over 100 crystals, our DFT code's and VASP's mean charges of an element differed by 0.01 e in the median, and by about 0.3 e at most, in perchlorates, where our DFT code's match a calculation with all the electrons."}, "notes": ["Sites are numbered by element in the order of the structure's list, and are given only where an element's atoms differ by 0.05 e or more.", "A Bader charge is not an oxidation state: in a salt it's usually smaller, and in an alloy it also counts how the atoms share the space.", "Our own script averages the atoms' charges, and gives any maximum of the density on a bond between two like atoms of a non-metal or metalloid to those atoms.", "Electrons between the atoms, as in an electride, count as an atom's unless the density has a maximum there."], "structure": {"cell": {"a": 6.233, "b": 3.276, "c": 8.759, "beta": 103.82}, "sites": [["Nb", "2e", 0.1894, 0.25, 0.4923], ["Mo", "2e", 0.3875, 0.25, 0.879], ["S", "2e", 0.5315, 0.25, 0.3362], ["S", "2e", 0.7681, 0.25, 0.9843], ["S", "2e", 0.9954, 0.25, 0.7017]], "relaxed_in": "r²SCAN", "starting_structure": "a calculated one from the Alexandria database"}, "values": {"mean_charges_e": {"Nb": 1.49, "Mo": 1.24, "S": -0.91}, "charges_of_unlike_sites_e": {"S1": -1.07, "S2": -0.67, "S3": -0.99}, "mean_basin_volumes_Å3": {"Nb": 13.2, "Mo": 12.9, "S": 20.3}}, "ground_state": {"method": "r²SCAN", "program": "our DFT code", "energy_above_hull_meV_per_atom": 58, "magnetic_order": "none"}, "run_times": {"this_property": ["Our DFT code, r²SCAN single point with Bader charges (10 atoms, 480 k-points): 6 s on 16 vCPUs (AMD EPYC)."]}}